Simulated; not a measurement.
{"formula": "MgAl2O4", "space_group": "Fd-3m", "property": "relaxed structure and ground state", "method": {"name": "rVV10", "program": "VASP 6.6.1", "in_general": "The crystal is relaxed with density functional theory in VASP, a plane-wave PAW code, using rVV10, a nonlocal van der Waals functional, with spin. DFT starts from a learned potential's guess (PET-MAD or PET-OMat) where that lies near the starting structure, and from the starting structure too where the guess goes far. A few collinear magnetic orders are tried wherever a moment survives, and the relaxation keeps the starting symmetry unless such an order lowers it. All this is at 0 K, for perfectly ordered crystals, without zero-point energy, spin–orbit coupling or a Hubbard U. VASP gives the energies, forces and stresses, and our own optimiser moves the atoms and the cell, with the stress corrected for the finite cutoff."}, "structure": {"origin_choice": 2, "cell": {"a": 8.184}, "sites": [["Mg", "8a", 0.125, 0.125, 0.125], ["Al", "16d", 0.5, 0.5, 0.5], ["O", "32e", 0.2634, 0.2634, 0.2634]], "relaxed_in": "rVV10", "starting_structure": "a measured one from the Crystallography Open Database", "before_relaxation": {"space_group": "Fd-3m", "origin_choice": 2, "cell": {"a": 8.09}, "sites": [["Mg", "8a", 0.125, 0.125, 0.125], ["Al", "16d", 0.5, 0.5, 0.5], ["O", "32e", 0.2633, 0.2633, 0.2633]]}}, "values": {"volume_Å3_per_atom": 9.79, "density_g_per_cm3": 3.45, "formation_energy_eV_per_atom": -3.168, "band_gap_eV": 4.98, "least_direct_gap_eV": 5.0, "magnetic_order": "none"}, "measured": ["Measured at an unlisted temperature: a = 8.090 Å (Finger et al., Physics and Chemistry of Minerals, 1986; COD 9005807). The relaxed volume is 3.5% larger. In the measured cell, the relaxed fractional coordinates put every atom within 0.01 Å of its measured place."], "notes_on_the_results": {"notes": ["Relaxed MgAl₂O₄: space group Fd-3m, 14 atoms in the primitive cell, 9.79 Å³ per atom, 3.45 g/cm³", "Neighbours: Mg has 4 O at 1.96 Å [MgO₄ tetrahedron]. Al has 6 O at 1.94 Å [AlO₆ octahedron, angles 83 to 97°]. O has 3 Al at 1.94 Å and 1 Mg at 1.96 Å. The shortest Al–Al distance is 2.89 Å, Mg–Al 3.39 Å and Mg–Mg 3.54 Å.", "Formation energy: −3.168 eV per atom, from hcp Mg (space group P6_3/mmc), fcc Al (space group Fm-3m) and O₂ molecules.", "Magnetism: no moments survive from a start with parallel spins.", "Band gap (rVV10): 4.98 eV, indirect, from a point near k = (0.24, 0.24, 0.05) to Γ. At their nearest, the two edges' k-points lie 0.26 Å⁻¹ apart. The least direct gap is 5.00 eV, at Γ. Here k is in the reciprocal axes of the conventional cell."]}, "run_times": {"this_calculation": ["VASP, rVV10 single point, 2 runs (14 atoms): 29 s (5×5×5 k-mesh) and 42 s (4×4×4 k-mesh, spin-polarised, light settings) on 16 vCPUs (AMD EPYC).", "The learned potential PET-OMat, finite-difference Hessian to precondition DFT's relaxation (14 atoms): 14 s on 4 vCPUs (AMD EPYC).", "VASP, rVV10 relaxation (14 atoms, 4×4×4 k-mesh, 3 steps): 1.9 min on 16 vCPUs (AMD EPYC).", "VASP, rVV10 single point with band energies (14 atoms, 4×4×4 k-mesh, bands at 41 k-points): 52 s on 16 vCPUs (AMD EPYC).", "Together these used 64 vCPU-minutes."]}}